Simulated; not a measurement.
{"step": "RhF3* → RhF2* + F*", "face": "Rh(111)", "about": "Part of a network of reactions for the thermal atomic layer deposition of Rh on itself. The slab was cut from the crystal at rev-vdW-DF2's lattice (a = 3.811 Å), and is 6.6 Å thick, with its lowest 50% of atoms held. In rev-vdW-DF2's tests of this slab with Cl, CO and an adatom, a finer k-mesh than the energies' moved an energy of adsorption by up to 0.01 eV (0.6%), a wider cell (where the site was the same) by 0.04 eV (2.1%), and more held layers by 0.06 eV (3.0%), where the percentages are of those energies' mean size. The clean slab has no moment in rev-vdW-DF2, but r²SCAN+rVV10 has a magnetic state that is 3 meV an atom lower, which isn't used.", "method": "Plane-wave PAW DFT in our DFT code. rev-vdW-DF2 made the structures and vibrations, from starts that learned potentials proposed, and r²SCAN+rVV10, optB88-vdW and RPBE are single points on those structures. optB88-vdW is close kin to rev-vdW-DF2, so their agreement shows little, and RPBE has no dispersion, so it binds large fragments too weakly. A star marks what is adsorbed. Each fragment is alone in its cell on a clean face, where a film that grows is crowded and rough. Energies are electronic, with no zero-point energy unless they say so. The slab is Rh64, with its lowest 32 atoms held, in a cell of 1.01 nm² by 22.5 Å, with a dipole correction. Its k-mesh is 2×2 shifted for structures and 3×3 shifted for energies, which are extrapolated from a Gaussian smearing of 0.2 eV. Each energy had a search for lower electronic states. rev-vdW-DF2's also tested for a magnet, and the other methods have spin only where it found one. Wavenumbers are with the slab held still, so by the reduced mass the stretch of a bond to one of its atoms is too low, by up to about half where that atom is much the lighter. Reactants and products are each at their lowest found, and apart, from runs that aren't among those timed here. Atoms count as bonded within 1.22 times the sum of their covalent radii plus 0.1 Å, and hollows of different stacking aren't told apart.", "search": "The learned potential PET-MAD began 18 scans and 40 guesses with the bonds half made, and refined the lowest, which it also tried at 24 other places. Another learned potential climbed from 32 copies of the lowest tops. DFT tried 3 of the lowest paths, and a lower one may exist. Moves between sites and conformers are taken to be faster than the step. One calculator jumped between all these structures, which is the likely cause of any warning on its trajectory's energy.", "known_errors": ["Against 15 barriers of small molecules on Ru, Rh, Ir and NiAl, derived from measurements (three are those of functionals that match molecular beams, one of them RPBE), the mean absolute error was 0.41 eV (46% of the mean size) in rev-vdW-DF2, 0.50 (55%) in r²SCAN+rVV10, 0.35 (39%) in optB88-vdW and 0.16 (18%) in RPBE. On average rev-vdW-DF2 put the 7 from the gas 0.56 eV (77%) too low, the 5 splittings on the surface 0.29 eV (31%) too low and the 3 recombinations 0.28 eV (22%) too high. In rev-vdW-DF2, 29 differences between them of over 0.2 eV (0.87 on average) were 58% off, and 86% had the right sign. So rev-vdW-DF2 missed our pass mark (0.2 eV and 25%, with differences under 50% off and 85% right in sign). RPBE met it. Trends between faces are barely tested. No measured case had a halogen, a precursor or a large ligand, or was on Mo or a silicide.", "In all 26 whole reactions that were checked against tabulated enthalpies (of metal halides, carbonyls and RuO₄), all four methods put the way from the gaseous precursor to the film too far uphill, by a mean 1.6 to 1.9 eV a molecule (47% to 57% of the mean size). Their spread doesn't show this error, and how it's shared among the steps is unknown.", "A random 162 steps were searched again on PET-MAD alone, about three times as hard and from another seed. In rev-vdW-DF2 its top was over 0.1 eV lower (about 14% of a typical barrier) in 24, and that much higher in 11. Only 10 of the lower ones were converged saddles that lead to the products, and those were at most 0.5 eV lower.", "As a test of the program alone, VASP made r²SCAN+rVV10 single points on the same structures for 1099 steps of smaller fragments without spin. Its barriers differed from our DFT code's by a mean 0.004 eV (0.6% of their mean size), and by at most 0.03."], "outcome": "The top is a saddle that was converged on DFT's forces, with a negative curvature along its mode. DFT relaxations from its two sides gave the structures before and after it. Those could stop at 0.05 eV/Å, so either may be a shelf and no true minimum. The saddle's mode hardly changes the reacting Rh–F distance, so it's mainly another motion, such as a turn, a slide or an approach to the slab.", "top_above_the_reactants_eV": {"rev-vdW-DF2": 0.5, "r²SCAN+rVV10": 0.47, "optB88-vdW": 0.46, "RPBE": 0.57, "range": "0.11 eV, 22% of their mean size (0.04 eV without RPBE)"}, "reaction_energy_eV": {"rev-vdW-DF2": -0.05, "r²SCAN+rVV10": -0.18, "optB88-vdW": -0.08, "RPBE": 0.1, "range": "0.28 eV, 273% of their mean size (0.13 eV without RPBE)", "signs": "differ, but only by RPBE's"}, "rates": {"about": "By transition-state theory, at kT/h over the highest in free energy of the top and the two sides, with no tunnelling, diffusion or count of equivalent paths. Where two fragments meet, a constant is per site, and is to be multiplied by both coverages. The adsorbate's atoms vibrate harmonically on a rigid slab, with imaginary modes and those under 50 cm⁻¹ raised to that, which understates the entropy of what is loosely bound.", "°C": [200, 300, 400], "forward": {"rev-vdW-DF2_zero_point_change_to_the_top_eV": -0.02, "rev-vdW-DF2_prefactor_over_the_top_at_300_°C_per_s": "3.0e+12", "log10_rate_constant_per_s": {"rev-vdW-DF2": [7.3, 8.3, 8.9], "r²SCAN+rVV10": [7.7, 8.5, 9.1], "optB88-vdW": [7.8, 8.6, 9.2], "RPBE": [6.6, 7.6, 8.4], "range": [1.2, 1.0, 0.8], "range_without_RPBE": [0.5, 0.3, 0.3]}}, "backward": {"rev-vdW-DF2_zero_point_change_to_the_top_eV": 0.0, "rev-vdW-DF2_prefactor_over_the_top_at_300_°C_per_s": "3.2e+12", "log10_rate_constant_per_s": {"rev-vdW-DF2": [6.6, 7.6, 8.4], "r²SCAN+rVV10": [5.5, 6.8, 7.6], "optB88-vdW": [6.8, 7.8, 8.5], "RPBE": [7.4, 8.3, 8.9], "range": [1.9, 1.5, 1.3], "range_without_RPBE": [1.3, 1.0, 0.9]}}}, "in_rev-vdW-DF2": {"apart": {"RhF3*": "Rh to 3 Rh; F to 1 Rh (×2)", "RhF2*": "Rh to 4 Rh; F to 1 Rh (×2)", "F*": "F to 3 Rh"}, "along_the_path": {"before": {"eV_against_the_top_on_the_structures_mesh": -0.5, "parting_Rh1–F2_Å": 1.89, "bonded": "Rh to 3 Rh; F to 1 Rh (×2)"}, "top": {"eV_against_the_top_on_the_structures_mesh": 0.0, "parting_Rh1–F2_Å": 1.99, "bonded": "Rh to 3 Rh; F to 1 Rh (×2)"}, "after": {"eV_against_the_top_on_the_structures_mesh": -0.49, "parting_Rh1–F2_Å": 3.55, "bonded": "Rh to 3 Rh; F to 2 Rh; F to 1 Rh (×2)"}}, "at_the_top": {"bonds_to_the_slab_Å": {"Rh1–Rh(s)": [2.46, 2.57, 3.15], "F3–Rh(s)": [2.12], "F4–Rh(s)": [2.12]}, "own_bonds_Å": {"Rh1–F2": 1.99, "Rh1–F3": 2.0, "Rh1–F4": 2.0}, "bader_charge_e": -0.87, "bader_charges_e": {"Rh1": 0.89, "F2": -0.58, "F3": -0.59, "F4": -0.59}, "work_function_eV": {"clean": 5.43, "with_it": 5.97}, "d_band_centre_of_the_bonded_atoms_when_clean_eV": -1.77, "largest_move_of_a_slab_atom_Å": 0.06, "wavenumbers_cm-1": "93i 57 70 79 148 170 207 286 319 413 437 444", "structure_Å": "Rh1 0.00 0.00 2.12; F2 -1.93 -0.01 2.58; F3 -0.01 2.01 2.13; F4 -0.01 -2.00 2.13; Rh(s) 1.31 0.00 0.04; Rh(s) -0.08 2.37 0.05; Rh(s) -1.48 0.01 0.02; Rh(s) -0.08 -2.38 0.04"}}, "run_times": ["a search for a fragment's poses with the learned potential PET-MAD (68 atoms): 566 s on 16 vCPUs (AMD EPYC).", "a search for a step's saddles with the learned potential PET-MAD (68 atoms): 575 s on 16 vCPUs (AMD EPYC).", "rev-vdW-DF2 search for a saddle and its ends in our DFT code, with the learned potential PET-MAD choosing the steps, 2 runs (68 atoms): 663 to 877 s each on 16 vCPUs (AMD EPYC).", "rev-vdW-DF2 relaxation of a slab in our DFT code (64 atoms): 27 s on 16 vCPUs (AMD EPYC).", "rev-vdW-DF2 single point on a slab in our DFT code, with a search for lower electronic states, 3 runs (64 to 68 atoms): 21 to 270 s each on 16 vCPUs (AMD EPYC).", "r²SCAN+rVV10 single point on a slab in our DFT code, with a search for lower electronic states, 2 runs (64 to 68 atoms): 103 to 185 s each on 16 vCPUs (AMD EPYC).", "optB88-vdW single point on a slab in our DFT code, with a search for lower electronic states, 2 runs (64 to 68 atoms): 43 to 64 s each on 16 vCPUs (AMD EPYC).", "RPBE single point on a slab in our DFT code, with a search for lower electronic states, 2 runs (64 to 68 atoms): 26 to 56 s each on 16 vCPUs (AMD EPYC).", "searches for saddles and their ends with a learned potential, and not DFT (68 atoms): 31 s on one shared H100.", "rev-vdW-DF2 force constants of an adsorbate by finite differences in our DFT code (68 atoms): 349 s on 16 vCPUs (AMD EPYC)."]}